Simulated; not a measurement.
{"formula": "Na4NiPd3O8", "space_group": "C2/m", "property": "magnetic ordering temperature, exchange couplings and magnons", "method": {"name": "r²SCAN+U (U = 2.4 eV on Ni) fit to collinear orders' energies, with a classical Monte Carlo", "program": "The DFT code and UppASD 6.0.2", "known_error": "On oxides and fluorides with a U it was mostly too low, and came within a quarter of the measured ordering temperature for 7 of 9 in our first test but only 1 of 11 in a second, where it gave 0.1 to 2 times the measured one, and it was far too high for a ferromagnetic iodide."}, "notes": ["These values belong to the calculated collinear order, which may well not be the real one, and another order would have others.", "The couplings are from the energies of collinear orders, with the relaxed crystal held. 10 runs were made, in cells of up to 32 atoms. The k-meshes have 60 to 75 points.", "They are fitted to E = −Σ J e·e over pairs of unit vectors, so a positive J favours parallel spins. There are 5 couplings, out to 8.6 Å, which take in those of longer bonds. They have as many terms as there are energies, so nothing tests the fit.", "The model leaves out anisotropy, which can hold a collinear order against a small gain.", "The Curie–Weiss temperature is much rougher than an ordering temperature, and can have the wrong sign where couplings compete.", "A coupling's neighbours are the number of such pairs that an atom of its first site has, on average.", "With the same couplings, quantum spins S would have mean-field and Curie–Weiss temperatures (S + 1)/S times as large as these classical ones.", "With a U the couplings and magnons may still be too strong. Classical spins order too low, which can hide that in the temperature.", "The remaining notes are on the crystal's structure and ground state.", "In our tests on oxides of divalent Mn or Ni, the gap in r²SCAN with a U was mostly too narrow, by up to 1.8 eV.", "r²SCAN+U can choose the wrong magnetic order, or give one to a crystal that really has none."], "caution": "Some of these results are doubtful; see the notes after them.", "structure": {"cell": {"a": 11.444, "b": 6.04, "c": 6.17, "beta": 122.58}, "sites": [["Na", "2a", 0, 0, 0], ["Na", "2b", 0, 0.5, 0], ["Na", "4f", 0.25, 0.25, 0.5], ["Ni", "2c", 0, 0, 0.5], ["Pd", "2d", 0, 0.5, 0.5], ["Pd", "4e", 0.25, 0.25, 0], ["O", "4i", 0.2239, 0, 0.1871], ["O", "4i", 0.2411, 0, 0.7701], ["O", "8j", 0.0381, 0.255, 0.7524]], "relaxed_in": "r²SCAN+U (U = 2.4 eV on Ni)", "starting_structure": "a calculated one from the Alexandria database"}, "values": {"neel_temperature_K": 1.4, "mean_field_temperature_K": 6.5, "curie_weiss_temperature_K": -8.1, "model_keeps_the_order": false, "magnon_bandwidth_meV": null, "mean_spins_with_what_they_induce_μB": {"Ni": 2.0}, "chief_couplings": [{"pair": "Ni–Ni", "distance_Å": 6.04, "neighbours": 2, "spins": "opposed", "J_meV": -0.77}, {"pair": "Ni–Ni", "distance_Å": 6.17, "neighbours": 2, "spins": "opposed", "J_meV": -0.06}, {"pair": "Ni–Ni", "distance_Å": 6.47, "neighbours": 4, "spins": "half opposed", "J_meV": -0.08}, {"pair": "Ni–Ni", "distance_Å": 6.47, "neighbours": 4, "spins": "half opposed", "J_meV": -0.03}, {"pair": "Ni–Ni", "distance_Å": 8.63, "neighbours": 4, "spins": "parallel", "J_meV": 0.0}]}, "ground_state": {"method": "r²SCAN+U", "program": "dft", "energy_above_hull_meV_per_atom": 51, "magnetic_order": "antiferromagnetic"}, "notes_on_the_results": {"notes": ["All of one atom's couplings add up to: Ni +1.68 meV. In such a sum each counts as positive where it favours this order. In the model, parallel spins lie 1.9 meV per spin above this order, with the structure held.", "Cooled in UppASD, the model ends in a spiral or canted state, under 0.01 meV per spin below this order. That gain is 0.1% of the cooled state's energy. In that state the Ni–Ni pairs at 6.47 Å that are opposed in this order have a mean cosine of −0.24, and the Ni–Ni pairs at 6.47 Å that are parallel in this order have a mean cosine of +0.24.", "In a classical Monte Carlo (UppASD) the cooled state orders at 1.4 K, against 6.5 K in mean field. That state isn't the collinear order that was calculated, but is nearly level with it and has no net moment either, so its temperatures are taken for the crystal's. In one direction its order has next to no stiffness, since its layers or chains are hardly coupled or since couplings cancel, and a lone layer or chain of such spins never quite orders. So the Monte Carlo's figure is only an estimate: the temperature at which the order spreads across the finite sample that was simulated, or across one of its layers. Whether and where the real crystal orders would depend on its anisotropy and on quantum fluctuations, which are left out."]}, "run_times": {"this_property": ["r²SCAN+U single point, 10 runs (32 atoms, spin-polarised): from 14 s (64 k-points) to 2.5 min (75 k-points) on 16 vCPUs, summing to 7.5 min.", "UppASD, classical Heisenberg Monte Carlo temperature scan with the model's ground state and spin waves, 2 runs (2 spins and 16 couplings per cell, supercells of some thousands of spins): 64 s to 5.5 min each on 16 vCPUs (AMD EPYC).", "Together these used 3.7 vCPU-hours."]}}